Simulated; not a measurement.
{"formula": "C8H8Ag2N6O11Zn", "space_group": "P-1", "property": "relaxed structure and formation energy", "method": {"name": "r²SCAN+rVV10", "program": "dft", "known_error": "On molecular and organic crystals with hydrogen in our tests, none with a Hubbard U, it put 14 formation energies 0.1 eV per atom below their measured enthalpies, and made volumes 5% too small, on average. Its competing phases and elements may have used any of our builds. Put on one zero, their energies agreed within 0.13 meV per atom in nine of ten, but about one magnetic run in fifty ended in another state."}, "notes": ["DFT took every step of the relaxation. No distortion of lower symmetry was looked for, except any that an order of spins or orbitals brings, so the crystal may be unstable against one.", "The hull is built from a list of measured and predicted phases of these elements, in the same method. Most of those were relaxed by a learned potential and then loosely by DFT, which in a few left the potential's cell as it was.", "In our tests the cohesive energies of 22 transition metals missed by 0.4 eV per atom on average, and a compound carries its elements' errors in proportion.", "The formation energy leaves out zero-point energy, which matters with so much hydrogen.", "An organic compound can lie far above the hull and still keep, since its bonds change only over high barriers.", "The groups are judged by their atoms' distances, and leave out bonds to metals.", "A label such as Ag1 counts that element's sites, in the structure's order.", "Our list of phases has no other structure of this formula, so none was compared.", "r²SCAN+rVV10 puts Cu's and Ag's filled d levels too high, so such a compound's gap is typically 0.6 to 1.1 eV too narrow, and can close."], "values": {"formation_energy_eV_per_atom": -0.668, "energy_above_hull_meV_per_atom": 183, "cohesive_energy_eV_per_atom": 4.79, "band_gap_eV": 2.55, "gap_is_direct": false, "least_direct_gap_eV": 2.6, "density_g_per_cm3": 2.97, "volume_Å3_per_atom": 10.02, "magnetic_order": "none", "covalent_groups_of_non_metals_per_formula_unit": {"C4HN3O4": 2, "H2O": 3}, "dimensions_of_bonding": 2, "is_polar": false, "nearest_neighbours_Å": {"O–H": 0.98, "C–O": 1.23, "N–N": 1.31, "C–N": 1.34, "Zn–O": 2.01, "Ag–N": 2.14}, "neighbours": {"Ag1": "2 N at 2.20 and 2.26 Å and 2 O at 2.35 and 2.94 Å [AgN₂O₂, with angles of 63 to 166°; 1 more N at 3.01 Å]", "Ag2": "2 N at 2.14 and 2.15 Å (168° apart) and 3 O (1 at 2.73, 1 at 2.77 and 1 at 2.85 Å) [1 more O at 3.11 Å]", "Zn": "4 O at 2.01 to 2.24 Å and 2 N at 2.09 and 2.12 Å [ZnO₄N₂ octahedron, uneven bonds, angles 76 to 99°]", "C1, C3, C7 and C8": "1 N at 1.34 to 1.35 Å and 2 C at 1.39 to 1.48 Å", "C2, C4, C5 and C6": "2 O at 1.23 to 1.31 Å (121 to 126° apart) and 1 C at 1.46 to 1.48 Å", "O1": "2 H at 0.99 Å (109° apart), 1 Zn at 2.01 Å and 1 Ag at 2.77 Å (Zn–O–Ag 108°)", "O2": "1 C at 1.24 Å, 1 Zn at 2.24 Å and 1 Ag at 2.35 Å", "O3 and O5": "1 H at 1.04 to 1.05 Å and 1 C at 1.29 to 1.31 Å", "O4 and O8": "1 C at 1.28 Å", "O6 and O9": "2 H at 0.98 to 1.00 Å (106 to 112° apart) and 1 Zn at 2.08 to 2.12 Å", "O7, O10 and O11": "1 C at 1.23 to 1.24 Å and 1 Ag at 2.73 to 2.94 Å (C–O–Ag 106 to 108°)", "N1": "1 N at 1.31 Å, 1 C at 1.34 Å (N–N–C 108°) and 1 Zn at 2.12 Å", "N2": "2 N at 1.31 and 1.33 Å (110° apart) and 1 Zn at 2.09 Å", "N3, N5 and N6": "1 N at 1.32 to 1.33 Å, 1 C at 1.34 to 1.35 Å (N–N–C 108°) and 1 Ag at 2.14 to 2.20 Å", "N4": "2 N at 1.32 and 1.33 Å (110° apart) and 1 Ag at 2.26 Å", "H1, H2, H4, H5 and H6": "1 O at 0.98 to 1.00 Å, facing 1 O at 1.60 to 1.74 Å (O–H···O 161 to 174°)", "H3 and H8": "1 O at 1.04 to 1.05 Å, facing 1 O at 1.45 to 1.47 Å (O–H···O 174°)", "H7": "1 O at 0.98 Å, facing 1 O at 1.76 Å (O–H···O 170°)"}, "shortest_distances_of_other_pairs_Å": {"Ag–C": 3.09, "Ag–Ag": 3.38, "Ag–Zn": 3.89}, "lowest_mixture_of_other_formulas": [{"formula": "C3H3O3N3", "space_group": "C2/c", "share_of_atoms": 0.611, "formation_energy_eV_per_atom": -0.711, "structure_is_from": "the Materials Project"}, {"formula": "ZnCO3", "space_group": "R-3c", "share_of_atoms": 0.139, "formation_energy_eV_per_atom": -1.623, "structure_is_from": "the Materials Project"}, {"formula": "NH4HCO3", "space_group": "Pccn", "share_of_atoms": 0.139, "formation_energy_eV_per_atom": -0.965, "structure_is_from": "the Materials Project"}, {"formula": "Ag", "share_of_atoms": 0.056}, {"formula": "CO2", "space_group": "Pa-3", "share_of_atoms": 0.042, "formation_energy_eV_per_atom": -1.384, "structure_is_from": "the Materials Project"}, {"formula": "C", "share_of_atoms": 0.014}], "energy_above_that_mixture_meV_per_atom": 183}, "structure": {"cell": {"a": 6.107, "b": 8.546, "c": 14.314, "alpha": 75.07, "beta": 89.92, "gamma": 89.53}, "sites": [["Ag", "2i", 0.1252, 0.07, 0.3923], ["Ag", "2i", 0.2087, 0.4872, 0.7592], ["Zn", "2i", 0.0411, 0.9422, 0.145], ["C", "2i", 0.1711, 0.2802, 0.0652], ["C", "2i", 0.1922, 0.2582, 0.1695], ["C", "2i", 0.2114, 0.4064, 0.984], ["C", "2i", 0.2888, 0.5731, 0.9766], ["C", "2i", 0.3728, 0.4794, 0.3901], ["C", "2i", 0.3835, 0.1566, 0.5868], ["C", "2i", 0.4625, 0.7859, 0.4949], ["C", "2i", 0.4702, 0.6549, 0.5767], ["O", "2i", 0.0436, 0.7653, 0.2686], ["O", "2i", 0.1516, 0.1226, 0.2234], ["O", "2i", 0.1902, 0.4755, 0.4382], ["O", "2i", 0.2009, 0.2326, 0.5808], ["O", "2i", 0.2485, 0.3789, 0.2027], ["O", "2i", 0.2803, 0.9855, 0.8273], ["O", "2i", 0.3136, 0.6666, 0.8951], ["O", "2i", 0.3246, 0.606, 0.0572], ["O", "2i", 0.3578, 0.8809, 0.1138], ["O", "2i", 0.4144, 0.5934, 0.32], ["O", "2i", 0.4402, 0.0391, 0.6536], ["N", "2i", 0.0924, 0.1566, 0.034], ["N", "2i", 0.0877, 0.2013, 0.9391], ["N", "2i", 0.1595, 0.3519, 0.9069], ["N", "2i", 0.1662, 0.7857, 0.5783], ["N", "2i", 0.2714, 0.8624, 0.4984], ["N", "2i", 0.283, 0.66, 0.6262], ["H", "2i", 0.0418, 0.229, 0.6733], ["H", "2i", 0.1858, 0.7112, 0.2893], ["H", "2i", 0.1839, 0.3747, 0.497], ["H", "2i", 0.3007, 0.868, 0.8571], ["H", "2i", 0.3255, 0.0035, 0.7578], ["H", "2i", 0.378, 0.7851, 0.0892], ["H", "2i", 0.4975, 0.9187, 0.1333], ["H", "2i", 0.2833, 0.4791, 0.1443]], "relaxed_in": "r²SCAN+rVV10", "before_relaxation": {"source": "a measured one from the Crystallography Open Database", "space_group": "P-1", "cell": {"a": 6.246, "b": 8.647, "c": 14.544, "alpha": 74.04, "beta": 88.67, "gamma": 88.47}, "sites": [["Ag", "2i", 0.1261, 0.0697, 0.3889], ["Ag", "2i", 0.212, 0.4969, 0.7624], ["Zn", "2i", 0.0319, 0.9369, 0.1461], ["C", "2i", 0.1668, 0.2706, 0.0651], ["C", "2i", 0.1809, 0.2438, 0.1699], ["C", "2i", 0.2067, 0.3971, 0.987], ["C", "2i", 0.2819, 0.5624, 0.9804], ["C", "2i", 0.3728, 0.4716, 0.3873], ["C", "2i", 0.3917, 0.1572, 0.5881], ["C", "2i", 0.4587, 0.7877, 0.4947], ["C", "2i", 0.4681, 0.661, 0.5772], ["O", "2i", 0.0329, 0.7588, 0.2683], ["O", "2i", 0.1376, 0.1087, 0.2216], ["O", "2i", 0.1951, 0.4693, 0.4371], ["O", "2i", 0.213, 0.2341, 0.5826], ["O", "2i", 0.2346, 0.3622, 0.2008], ["O", "2i", 0.2873, 0.9866, 0.8295], ["O", "2i", 0.3084, 0.6597, 0.9023], ["O", "2i", 0.3135, 0.5905, 0.0614], ["O", "2i", 0.3479, 0.8696, 0.1158], ["O", "2i", 0.4084, 0.5791, 0.315], ["O", "2i", 0.4507, 0.0456, 0.6563], ["N", "2i", 0.0912, 0.1508, 0.0336], ["N", "2i", 0.0912, 0.2011, 0.9385], ["N", "2i", 0.1625, 0.3513, 0.9092], ["N", "2i", 0.1679, 0.7915, 0.5794], ["N", "2i", 0.2705, 0.8659, 0.4978], ["N", "2i", 0.285, 0.6668, 0.6278], ["H", "2i", 0.025, 0.232, 0.68], ["H", "2i", 0.1557, 0.7244, 0.2801], ["H", "2i", 0.2007, 0.3943, 0.4859], ["H", "2i", 0.297, 0.886, 0.856], ["H", "2i", 0.3082, 0.0002, 0.772], ["H", "2i", 0.415, 0.793, 0.102], ["H", "2i", 0.433, 0.9258, 0.1334], ["H", "2i", 0.4426, 0.5913, 0.0703]]}}, "measured": ["The calculation began from the structure of COD 1544048 (Inorganica Chimica Acta, 2014, doi:10.1016/j.ica.2013.09.039)."], "notes_on_the_results": {"notes": ["Through its 2 O and 2 N, Ag1 shares a corner with 1 Zn. Through its 3 O and 2 N, Ag2 shares a corner with 1 Zn. Through its 4 O and 2 N, Zn shares corners with 2 Ag. That count leaves out C.", "The strongest bonds, judged by their lengths, form layers, and the shortest contact between those is O–H at 1.60 Å. Between atoms other than H it is O–O at 2.60 Å.", "Started from a learned potential's guess instead, DFT ends with 6 of the 72 atoms over 0.15 Å from the places that are given, by up to 0.18 Å for O. That is 72 meV higher for all 72 atoms together.", "The formation energy is relative to fcc Ag, hcp Zn, graphite, O₂ molecules, N₂ molecules and H₂ molecules.", "No moments survive from a start with parallel spins.", "The band gap is indirect, from the zone-boundary point k = (0.5, 0.5, 0) to the zone-boundary point k = (0, 0.5, 0.5). The least direct gap lies at a point near k = (0.12, −0.46, 0.22). Here k is in the reciprocal axes of the conventional cell."]}, "run_times": {"relaxation_and_ground_state": ["The learned potential PET-MAD, first guess at the structure, which DFT may not use (72 atoms): 26 s on 4 vCPUs (Intel Xeon).", "r²SCAN+rVV10 single point, 2 runs (72 atoms, 18 k-points, spin-polarised): 16 to 24 s each on 16 vCPUs (AMD EPYC).", "r²SCAN+rVV10 relaxation, 6 runs (72 atoms): from 30 s (18 k-points, 7 steps) to 70 s (18 k-points, 15 steps) on 16 vCPUs (AMD EPYC), summing to 4.4 min.", "r²SCAN+rVV10 single point with band energies, 2 runs (72 atoms, 18 k-points): 42 s (bands at 44 k-points) and 44 s (bands at 80 k-points) on 16 vCPUs (AMD EPYC).", "Together these used 1.8 vCPU-hours."]}}